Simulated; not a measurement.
{"formula": "Rb6CuF12", "space_group": "R-3", "property": "refractive index and optical absorption", "method": {"name": "r²SCAN by independent particles, moved to HSE06's gap, without excitons, local fields, phonons or spin–orbit coupling", "program": "dft", "known_error": "We have no test on magnets, and in our tests on 54 other crystals with direct gaps over 1.2 eV, it missed the refractive index measured below the gap by 3% on average."}, "notes": ["The onsets share the error of HSE06's gap. In our tests on 44 magnetic insulators of 3d metals, HSE06 missed the measured gap, mostly an edge of absorption, by 0.7 eV on average, and was usually too wide.", "Coordinates of k are in the reciprocal axes of the conventional cell.", "The remaining notes are on the crystal's structure and ground state.", "r²SCAN can choose the wrong magnetic order, or give one to a crystal that really has none."], "caution": "Some of these results are doubtful; see the notes after them.", "values": {"refractive_index_at_long_wavelengths": 1.46, "electronic_permittivity": 2.13, "refractive_index_at_589_nm": 1.48, "refractive_index_at_589_nm_by_polarisation": {"across c": 1.46, "along c": 1.53}, "birefringence_at_long_wavelengths": 0.049, "birefringence_at_589_nm": 0.065, "abbe_number": 21, "onset_of_direct_absorption_at_1_per_μm_eV": 3.05, "onset_above_band_gap_eV": 0.03, "onset_of_direct_absorption_at_10_per_μm_eV": 5.27, "direct_absorption_at_589_nm_per_μm": 0, "efficiency_of_an_ideal_solar_cell_0.5_μm_thick_by_direct_absorption_percent": 1.8}, "structure": {"cell": {"a": 11.247, "c": 10.724}, "sites": [["Rb", "18f", 0.1009, 0.2742, 0.6657], ["Cu", "3a", 0, 0, 0], ["F", "18f", 0.1023, 0.2743, 0.3981], ["F", "18f", 0.0273, 0.1522, 0.8998]], "relaxed_in": "r²SCAN", "starting_structure": "a guess, made by putting other elements into a known structure and scaling its cell"}, "ground_state": {"method": "r²SCAN", "program": "dft", "energy_above_hull_meV_per_atom": 58, "magnetic_order": "ferrimagnetic", "kind_of_order_is_decided_in_this_method": false}, "notes_on_the_results": {"notes": ["Every transition is moved up by 2.17 eV, which makes the least direct gap 3.05 eV, as in HSE06. The band gap in HSE06 is 3.02 eV, and without phonons nothing is absorbed between the two.", "The transition across r²SCAN's least direct gap, at the zone-boundary point k = (0, 1, 0.5), is forbidden or nearly so: its Kane energy 2|p|²/m is under 0.01 eV. The first transition at that point whose mean Kane energy is 1 eV or more lies 2.81 eV higher.", "The polarisations' onsets lie close together: their spread, from where one reaches 1 per μm to where all do, is 0.01 eV.", "Up to 10 eV, the mean ε₂, smoothed by 0.1 eV, has peaks of 0.29 at 3.2 eV, 4.1 at 5.8 eV and 2.6 at 6.8 eV.", "The mean indices, the absorption, its onsets and the efficiency are from n and k averaged over the three principal polarisations, whose permittivities are the eigenvalues of the complex tensor. The electronic permittivity is the mean of those eigenvalues in the static limit, and so needn't be the mean index squared.", "Sunlight (AM1.5G) offers 1.7 mA/cm² above the band gap of 3.02 eV, of which a film 500 nm thick on a mirror, with no reflection at its front, absorbs 0.7. With only the radiative loss of a perfect absorber with that gap, a film's efficiency would be 1.8%. That is as uncertain as the absorption near the edge.", "At photon energies where a polarisation has a negative ε₁ and an ε₂ under 0.05, it reflects light and hardly absorbs it, so its k counts as zero in the absorption, the onsets and the efficiency.", "The shift exceeds the gap that it corrects, so the strength of the absorption near the edge is uncertain. Where that absorption is strong, the index is uncertain too, even at long wavelengths. In a magnet one shift for all transitions is crude, and those within an ion's own shell, which colour many such crystals, are missing.", "The remaining notes are on the crystal's structure and ground state.", "The crystal's relaxation moved far from the starting structure.", "The magnetic order is undecided, since the lowest states are too close to rank with confidence.", "Without a U, the gap in r²SCAN of a compound with moments on an open d shell can be several times too narrow."]}, "run_times": {"this_property": ["HSE06 single point with band energies (19 atoms, 3×3×3 k-mesh, bands at 3 k-points, spin-polarised): 1.7 min on 16 vCPUs (Intel Xeon).", "PBEsol+U single point (19 atoms, 2×2×2 k-mesh, spin-polarised): 7 s on 4 vCPUs (Intel Xeon).", "PBEsol+U single point, 5 runs (19 atoms, 2×2×2 k-mesh, spin-polarised): 10 to 25 s each on 16 vCPUs (Intel Xeon), summing to 72 s.", "PBEsol+U search for the lowest filling of the orbitals (19 atoms, 2×2×2 k-mesh, spin-polarised, light settings): 11 s on 4 vCPUs (Intel Xeon).", "HSE06 single point with band energies (19 atoms, 3×3×3 k-mesh, bands at 3 k-points, spin-polarised): 6.2 min on 16 vCPUs (Intel Xeon).", "r²SCAN single point with independent-particle optics, 2 runs (19 atoms, 128 k-points, spin-polarised): 2.3 min (1 k-point for the optics, 27 empty bands) and 61 min (75 empty bands, k·p interpolation between the k-points) on 4 vCPUs (Intel Xeon).", "Together these used 6.7 vCPU-hours."]}}